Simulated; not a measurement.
{"formula": "C14H22O4", "space_group": "P2_1", "property": "spin–orbit splittings at the band edges", "method": {"name": "r²SCAN with spin–orbit coupling", "program": "dft", "known_error": "In our tests on 11 semiconductors with no atom heavier than tellurium, r²SCAN's split-off energies were typically 5% under the measured ones (in Carrier and Wei, arXiv:cond-mat/0403409), while its gaps are usually too narrow, and its spin splittings have had only one test against measurement (Sakano et al., arXiv:1205.3005)."}, "notes": ["The bands, and so the gap, were made self-consistent with spin–orbit coupling, with no atom moved.", "Coordinates of k are in the reciprocal axes of the conventional cell.", "The remaining notes are on the crystal's structure and ground state.", "In a crystal of molecules, the gap in r²SCAN+rVV10 was typically 35 to 45% narrower than by G₀W₀ in our tests."], "values": {"r²SCAN_gap_without_the_coupling_eV": 6.05, "r²SCAN_gap_with_the_coupling_eV": 6.05, "valence_top_at": "near k = (0.42, 0, −0.58)", "conduction_bottom_at": "zone-boundary point k = (0, 0, 0.5)", "valence_spin_splitting_meV": 2, "conduction_spin_splitting_meV": 0, "conduction_spin_splitting_coefficient_α_eV_Å": "under 0.05"}, "structure": {"cell": {"a": 6.487, "b": 9.324, "c": 10.296, "beta": 104.95}, "sites": [["C", "2a", 0.0693, 0, 0.0113], ["C", "2a", 0.1115, 0.0421, 0.1591], ["C", "2a", 0.0851, 0.4854, 0.7982], ["C", "2a", 0.1709, 0.7305, 0.7038], ["C", "2a", 0.1958, 0.0684, 0.7041], ["C", "2a", 0.2056, 0.3977, 0.9212], ["C", "2a", 0.253, 0.5941, 0.78], ["C", "2a", 0.2605, 0.9637, 0.6085], ["C", "2a", 0.3372, 0.2124, 0.5672], ["C", "2a", 0.3278, 0.6857, 0.2864], ["C", "2a", 0.3488, 0.8235, 0.6759], ["C", "2a", 0.3533, 0.5565, 0.3796], ["C", "2a", 0.3803, 0.6181, 0.9245], ["C", "2a", 0.4083, 0.057, 0.5473], ["H", "2a", -0.0121, 0.0865, 0.9456], ["H", "2a", 0.0374, 0.4165, 0.7102], ["H", "2a", 0.0445, 0.0437, 0.726], ["H", "2a", 0.0602, 0.7027, 0.6074], ["H", "2a", 0.1342, 0.1577, 0.1721], ["H", "2a", 0.0804, 0.7925, 0.7608], ["H", "2a", 0.118, 0.9395, 0.5272], ["H", "2a", 0.2123, 0.9685, -0.0186], ["H", "2a", 0.1716, 0.7367, 0.2673], ["H", "2a", 0.2554, -0.0114, 0.2174], ["H", "2a", 0.2623, 0.2924, 0.9], ["H", "2a", 0.258, 0.5714, 0.4521], ["H", "2a", 0.2722, 0.2753, 0.4766], ["H", "2a", 0.3197, 0.0741, 0.7995], ["H", "2a", 0.3005, 0.6975, 0.9741], ["H", "2a", 0.3019, 0.4572, 0.3246], ["H", "2a", 0.3598, 0.6577, 0.1902], ["H", "2a", 0.3563, 0.5374, 0.7276], ["H", "2a", 0.3856, 0.0309, 0.4415], ["H", "2a", 0.4288, 0.7639, 0.6113], ["H", "2a", 0.4689, 0.8465, 0.77], ["H", "2a", 0.456, 0.1533, 0.0659], ["O", "2a", 0.0668, 0.376, 1.0038], ["O", "2a", 0.1734, 0.203, 0.6353], ["O", "2a", 0.3883, 0.4806, 0.9879], ["O", "2a", 0.4823, 0.7874, 0.3575]], "relaxed_in": "r²SCAN+rVV10", "starting_structure": "a measured one from the Crystallography Open Database"}, "ground_state": {"method": "r²SCAN+rVV10", "program": "dft", "energy_above_hull_meV_per_atom": 163, "magnetic_order": "none"}, "notes_on_the_results": {"notes": ["Without the coupling, neither edge is a threefold level that lies clear of the other bands, so no split-off energy is given.", "Spins at the valence edge: the band's two branches lie 1.6 meV apart. The edge lies 0.110 Å⁻¹ from the zone-boundary point k = (0.5, 0, −0.5), where time reversal makes them meet, and 3.2 meV higher than the band there. That is more than the splitting, so the edge has been moved by something else, and no linear coefficient describes it.", "Spins at the conduction edge: the band's two branches lie within 1 meV of each other. Near the zone-boundary point k = (0, 0, 0.5) they have no splitting that is linear in k, or one with a coefficient under 0.05 eV Å.", "The remaining notes are on the crystal's structure and ground state.", "Its volume ends 7% smaller than in the measured structure from which it began. The calculation leaves out thermal and zero-point expansion."]}, "run_times": {"this_property": ["r²SCAN single point, 2 runs (80 atoms): 17 s (20 k-points) and 37 s (60 k-points) on 16 vCPUs (Intel Xeon).", "r²SCAN single point with band energies, 2 runs (80 atoms, 20 k-points): 32 s (bands at 31 k-points) and 87 s (bands at 70 k-points) on 16 vCPUs (Intel Xeon).", "r²SCAN+SOC single point with band energies (80 atoms, 20 k-points, with a search for the band edges over many further k-points): 1.9 min on 16 vCPUs (AMD EPYC).", "Together these used 76 vCPU-minutes."]}}